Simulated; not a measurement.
{"material": "amorphous Ca₂Nb₂O₇ on Si", "family": "amorphous insulators on silicon, germanium and other cubic channels", "design": {"channel": "Si", "host": "Ca", "guest": "Nb", "share": 0.5, "nitrogen": 0}, "what": "one periodic stack of amorphous Ca₂Nb₂O₇ and Si(001), with two interfaces", "formula": "Ca20Nb20O86Si88", "method": "A stack is periodic, with two abrupt interfaces on Si(001), and has no native oxide, interlayer, hydrogen or fixed charge. The insulator has just enough extra anions to take the electrons of the faces' cut bonds. The insulator was melted and quenched between the faces by the learned potential PET-MAD, with every mass set to 25 u, under restraints that keep the channel whole, its back bonds free of anions, the anions apart and the film unpolarised. Then r²SCAN relaxed it for up to about eight steps at one k-point, with the channel's inner planes held, and lined up the two sides by the potentials at their atoms. The insulator's edges are medians over 6 cells of the glass alone, which PET-MAD quenched and r²SCAN relaxed. They are from PBE0 with 1/ε∞ of exact exchange, in one snapshot of PET-MAD's zero-point and 300 K vibrations. The channel's edges are HSE06's at r²SCAN's lattice, with the valence edge raised as spin–orbit coupling raises r²SCAN's. The code is our DFT code, but for the channel's lattice and spin–orbit shift and the glass's ε∞, which are VASP's.", "check_against_measurements": {"summary": "This method failed its check, against internal photoemission from one group on 12 channels and photoemission from seven groups on silicon. Between channels, a change in the insulator's conduction edge over the channel's valence edge was 0.68 eV off (root mean square), where 0.5 was allowed and predicting no change gives 0.70. A change of insulator was 0.69 eV off for electrons, against 0.64, and 0.87 for holes, against 0.92. Without silica, both were about twice as far off as predicting no change. Against internal photoemission, the conduction edges of insulators other than silica lay 0.5 eV too low on silicon, on average, and 0.5 eV too high on germanium. Barriers for holes were 0.7 eV too high on average, and Al₂O₃'s and HfO₂'s on silicon 0.9 to 2.3 eV too high. Nine of the alloy channels weren't compared, SiGe among them. The channel's gap, which the barrier for electrons subtracts, is unchecked, as are the density, the permittivity and the bonds.", "properties": {}}, "caveats": ["The potential feels no long-range field, and it sets where the ions near the interface end up, and so the interface's dipole. Melting eight pairs again in r²SCAN moved their mean barriers by up to 0.7 eV, and the standard errors leave that out.", "A stack has a gap if r²SCAN gives it over 0.3 eV at its one k-point. The others are averaged in, and the mean is unsound if they are the majority.", "By our own rule, a cell is partly crystallised if its cations' strongest Bragg peak is over half a perfect crystal's. Glassy ones have 0.15 to 0.4 of it, and some lie between.", "The hybrid's gaps of these glasses can miss those of real films by about 2 eV either way. Silica's is 9.9 eV against a measured 8.9 (Afanas'ev and Stesmans, 2000)."], "this_stack": {"electron_barrier_ev": 1.425, "hole_barrier_ev": 3.46, "r2scan_gap_at_one_k_point_ev": 0.639}, "mean_of_all_stacks": {"electron_barrier_ev": 1.022, "hole_barrier_ev": 3.863, "percent_with_a_gap": 80.0}, "partly_crystallised": false, "strongest_bragg_peak_of_the_cations": 0.266, "mean_atom_of_the_channel_faces": {"bonds_to_insulator_anions": 1.938, "bonds_to_insulator_cations": 0.0, "bonds_along_the_face": 0.0, "share_with_under_four_bonds": 0.062}, "largest_force_left_ev_angstrom": 0.209, "quench_ps": 13.8, "structure_from_learned_potential": {"lattice_angstrom": [[10.88, 0.0, 0.0], [0.0, 10.88, 0.0], [0.0, 0.0, 33.907]], "sites_fractional": [["Si", 0.0206, 0.0244, 0.4039], ["Si", 0.222, 0.2218, 0.3891], ["Si", 0.002, 0.5237, 0.4045], ["Si", 0.2255, 0.7262, 0.4114], ["Si", 0.5266, 0.0106, 0.4026], ["Si", 0.7296, 0.2268, 0.4023], ["Si", 0.5185, 0.5172, 0.4016], ["Si", 0.7303, 0.7201, 0.4046], ["Si", 0.1157, 0.384, 0.3625], ["Si", 0.3841, 0.1179, 0.3612], ["Si", 0.1285, 0.8746, 0.3662], ["Si", 0.3719, 0.6296, 0.366], ["Si", 0.6245, 0.3722, 0.3624], ["Si", 0.875, 0.1235, 0.3621], ["Si", 0.6288, 0.867, 0.3627], ["Si", 0.868, 0.6222, 0.36], ["Si", 0.9974, 0.2499, 0.3215], ["Si", 0.2489, 0.9959, 0.3223], ["Si", 0.0001, 0.7523, 0.3228], ["Si", 0.2515, 0.503, 0.3229], ["Si", 0.4999, 0.2515, 0.3211], ["Si", 0.751, 0.9963, 0.3218], ["Si", 0.4962, 0.7503, 0.3226], ["Si", 0.7477, 0.4953, 0.3206], ["Si", 0.125, 0.125, 0.2808], ["Si", 0.375, 0.375, 0.2808], ["Si", 0.125, 0.625, 0.2808], ["Si", 0.375, 0.875, 0.2808], ["Si", 0.625, 0.125, 0.2808], ["Si", 0.875, 0.375, 0.2808], ["Si", 0.625, 0.625, 0.2808], ["Si", 0.875, 0.875, 0.2808], ["Si", 0.0, 0.0, 0.2406], ["Si", 0.25, 0.25, 0.2406], ["Si", 0.0, 0.5, 0.2406], ["Si", 0.25, 0.75, 0.2406], ["Si", 0.5, 0.0, 0.2406], ["Si", 0.75, 0.25, 0.2406], ["Si", 0.5, 0.5, 0.2406], ["Si", 0.75, 0.75, 0.2406], ["Si", 0.125, 0.375, 0.2005], ["Si", 0.375, 0.125, 0.2005], ["Si", 0.125, 0.875, 0.2005], ["Si", 0.375, 0.625, 0.2005], ["Si", 0.625, 0.375, 0.2005], ["Si", 0.875, 0.125, 0.2005], ["Si", 0.625, 0.875, 0.2005], ["Si", 0.875, 0.625, 0.2005], ["Si", 0.0, 0.25, 0.1604], ["Si", 0.25, 0.0, 0.1604], ["Si", 0.0, 0.75, 0.1604], ["Si", 0.25, 0.5, 0.1604], ["Si", 0.5, 0.25, 0.1604], ["Si", 0.75, 0.0, 0.1604], ["Si", 0.5, 0.75, 0.1604], ["Si", 0.75, 0.5, 0.1604], ["Si", 0.125, 0.125, 0.1203], ["Si", 0.375, 0.375, 0.1203], ["Si", 0.125, 0.625, 0.1203], ["Si", 0.375, 0.875, 0.1203], ["Si", 0.625, 0.125, 0.1203], ["Si", 0.875, 0.375, 0.1203], ["Si", 0.625, 0.625, 0.1203], ["Si", 0.875, 0.875, 0.1203], ["Si", 0.9975, 0.0051, 0.0817], ["Si", 0.2484, 0.2535, 0.0796], ["Si", 0.9981, 0.5018, 0.0776], ["Si", 0.2493, 0.7488, 0.0799], ["Si", 0.496, 0.0065, 0.0796], ["Si", 0.7419, 0.2582, 0.0778], ["Si", 0.498, 0.498, 0.079], ["Si", 0.7529, 0.7483, 0.0822], ["Si", 0.1267, 0.3773, 0.0376], ["Si", 0.3732, 0.1339, 0.0372], ["Si", 0.127, 0.8836, 0.0426], ["Si", 0.3676, 0.6179, 0.0394], ["Si", 0.6157, 0.3816, 0.0328], ["Si", 0.8744, 0.1321, 0.0417], ["Si", 0.6289, 0.8767, 0.0453], ["Si", 0.8692, 0.6304, 0.0376], ["Si", 0.0135, 0.2351, 0.9995], ["Si", 0.2259, 0.0265, 0.9998], ["Si", 0.9812, 0.785, 0.0036], ["Si", 0.2594, 0.4858, 0.9928], ["Si", 0.4666, 0.2718, 0.9908], ["Si", 0.7687, 0.9831, 0.0055], ["Si", 0.5058, 0.7477, 0.0082], ["Si", 0.7125, 0.5456, 0.9958], ["Nb", 0.6507, 0.1385, 0.7529], ["O", 0.0607, 0.8059, 0.7798], ["O", 0.3141, 0.5462, 0.8059], ["O", 0.5233, 0.2318, 0.6332], ["Nb", 0.2473, 0.7201, 0.5234], ["O", 0.2607, 0.9926, 0.9537], ["O", 0.9226, 0.0187, 0.8166], ["O", 0.5509, 0.8489, 0.9086], ["O", 0.6156, 0.1129, 0.8706], ["O", 0.7542, 0.0285, 0.7217], ["O", 0.7047, 0.7771, 0.8421], ["Ca", 0.9921, 0.7709, 0.461], ["O", 0.5129, 0.0386, 0.6962], ["O", 0.1242, 0.4311, 0.7151], ["Nb", 0.664, 0.1379, 0.9215], ["O", 0.8443, 0.0617, 0.9029], ["Ca", 0.1055, 0.1559, 0.632], ["O", 0.1296, 0.1311, 0.4125], ["Ca", 0.8157, 0.4209, 0.4894], ["O", 0.9037, 0.4629, 0.5581], ["O", 0.0764, 0.8074, 0.5212], ["O", 0.2644, 0.7794, 0.5793], ["O", 0.7717, 0.5966, 0.7847], ["Ca", 0.8839, 0.4066, 0.9146], ["O", 0.6548, 0.991, 0.6326], ["Ca", 0.2466, 0.7929, 0.677], ["O", 0.5563, 0.5253, 0.7174], ["O", 0.174, 0.5856, 0.5421], ["O", 0.3805, 0.0049, 0.8846], ["O", 0.5649, 0.434, 0.8037], ["Nb", 0.486, 0.671, 0.728], ["O", 0.3533, 0.8849, 0.5213], ["Ca", 0.3559, 0.1019, 0.7437], ["O", 0.4012, 0.6417, 0.5093], ["Nb", 0.008, 0.9089, 0.5623], ["Nb", 0.9101, 0.2977, 0.5701], ["O", 0.6235, 0.6167, 0.416], ["O", 0.0695, 0.6986, 0.6532], ["O", 0.1062, 0.6333, 0.4078], ["Ca", 0.3233, 0.4116, 0.7072], ["O", 0.7996, 0.7687, 0.4423], ["O", 0.877, 0.9863, 0.5413], ["O", 0.3096, 0.1979, 0.6841], ["Ca", 0.6986, 0.2909, 0.6598], ["O", 0.1806, 0.0387, 0.7755], ["O", 0.0103, 0.1921, 0.6953], ["Nb", 0.3978, 0.3931, 0.8081], ["O", 0.095, 0.1116, 0.8839], ["O", 0.9639, 0.2901, 0.9599], ["O", 0.1068, 0.117, 0.9881], ["Ca", 0.6492, 0.6572, 0.9125], ["O", 0.8321, 0.238, 0.5256], ["Ca", 0.5423, 0.938, 0.8429], ["O", 0.6968, 0.0382, 0.9679], ["O", 0.6292, 0.0427, 0.5058], ["Nb", 0.3259, 0.6594, 0.8503], ["O", 0.6277, 0.4775, 0.5094], ["Nb", 0.6573, 0.9309, 0.6812], ["Nb", 0.655, 0.6248, 0.821], ["Ca", 0.9814, 0.0365, 0.7427], ["O", 0.3541, 0.3047, 0.7643], ["O", 0.3003, 0.1357, 0.6057], ["O", 0.4694, 0.956, 0.4431], ["O", 0.0578, 0.7672, 0.9629], ["Nb", 0.4681, 0.4854, 0.4975], ["O", 0.3704, 0.1412, 0.4946], ["Nb", 0.2126, 0.8741, 0.7809], ["O", 0.5291, 0.0638, 0.7831], ["O", 0.6045, 0.6544, 0.9849], ["O", 0.1952, 0.5757, 0.8733], ["O", 0.1941, 0.5549, 0.9566], ["Ca", 0.0324, 0.967, 0.9324], ["O", 0.3576, 0.9344, 0.6366], ["Ca", 0.9209, 0.8086, 0.8312], ["O", 0.5999, 0.2627, 0.7206], ["Nb", 0.4146, 0.1181, 0.6497], ["O", 0.5202, 0.6936, 0.7824], ["O", 0.7447, 0.2334, 0.785], ["O", 0.0628, 0.912, 0.693], ["O", 0.9452, 0.7751, 0.5923], ["O", 0.9649, 0.5891, 0.9061], ["O", 0.9692, 0.9783, 0.4454], ["Ca", 0.6841, 0.3162, 0.8467], ["O", 0.8792, 0.8909, 0.9878], ["Ca", 0.0375, 0.5784, 0.5944], ["O", 0.3588, 0.3747, 0.978], ["O", 0.454, 0.4563, 0.4405], ["Ca", 0.6871, 0.08, 0.5706], ["O", 0.9508, 0.5045, 0.4476], ["O", 0.7881, 0.2679, 0.4432], ["O", 0.0528, 0.8111, 0.8856], ["Ca", 0.8154, 0.0835, 0.48], ["O", 0.0093, 0.9777, 0.6187], ["O", 0.3829, 0.3801, 0.5272], ["Nb", 0.9989, 0.3618, 0.6877], ["O", 0.7098, 0.5247, 0.8628], ["O", 0.484, 0.6258, 0.8644], ["Ca", 0.7123, 0.4286, 0.7497], ["Ca", 0.2611, 0.2267, 0.5444], ["O", 0.1678, 0.0059, 0.5598], ["O", 0.0697, 0.2389, 0.5697], ["Nb", 0.3223, 0.9502, 0.58], ["Nb", 0.3923, 0.8846, 0.9238], ["O", 0.5612, 0.7881, 0.6934], ["O", 0.8931, 0.2829, 0.8556], ["O", 0.3353, 0.6261, 0.7074], ["O", 0.2266, 0.7496, 0.4588], ["O", 0.8103, 0.8331, 0.6743], ["Nb", 0.4632, 0.0079, 0.4989], ["O", 0.3103, 0.8177, 0.8253], ["O", 0.2994, 0.7542, 0.9048], ["O", 0.5027, 0.1968, 0.9498], ["O", 0.8337, 0.4021, 0.6976], ["O", 0.6306, 0.1149, 0.4138], ["Nb", 0.9715, 0.8376, 0.6529], ["Nb", 0.9406, 0.1228, 0.8606], ["O", 0.3755, 0.306, 0.8531], ["O", 0.4286, 0.8351, 0.9789], ["O", 0.0297, 0.3821, 0.6341], ["O", 0.7118, 0.2918, 0.9161], ["O", 0.3164, 0.8565, 0.7382], ["Nb", 0.1027, 0.6688, 0.9146], ["Ca", 0.2926, 0.1783, 0.9004], ["O", 0.4724, 0.0236, 0.5638], ["O", 0.7581, 0.5221, 0.9521], ["O", 0.8057, 0.2266, 0.6084]]}, "structure_after_r2scan": {"lattice_angstrom": [[10.88, 0.0, 0.0], [0.0, 10.88, 0.0], [0.0, 0.0, 33.907]], "sites_fractional": [["Si", 0.0201, 0.0206, 0.4022], ["Si", 0.2183, 0.2177, 0.3873], ["Si", 0.002, 0.5259, 0.4032], ["Si", 0.2272, 0.7271, 0.4049], ["Si", 0.531, 0.0137, 0.4018], ["Si", 0.7356, 0.2275, 0.4022], ["Si", 0.5187, 0.5148, 0.4013], ["Si", 0.7258, 0.7223, 0.404], ["Si", 0.1157, 0.3844, 0.3625], ["Si", 0.3854, 0.1186, 0.3611], ["Si", 0.1279, 0.8749, 0.3636], ["Si", 0.374, 0.625, 0.3641], ["Si", 0.6275, 0.3723, 0.3629], ["Si", 0.8756, 0.1223, 0.3614], ["Si", 0.6276, 0.8682, 0.3622], ["Si", 0.8668, 0.6244, 0.3602], ["Si", 0.9974, 0.2489, 0.3212], ["Si", 0.2495, 0.9973, 0.3214], ["Si", 0.9989, 0.7511, 0.3219], ["Si", 0.2507, 0.5012, 0.322], ["Si", 0.5017, 0.2526, 0.3211], ["Si", 0.7505, 0.9962, 0.3213], ["Si", 0.4969, 0.7501, 0.3219], ["Si", 0.7481, 0.4964, 0.3206], ["Si", 0.125, 0.125, 0.2808], ["Si", 0.375, 0.375, 0.2808], ["Si", 0.125, 0.625, 0.2808], ["Si", 0.375, 0.875, 0.2808], ["Si", 0.625, 0.125, 0.2808], ["Si", 0.875, 0.375, 0.2808], ["Si", 0.625, 0.625, 0.2808], ["Si", 0.875, 0.875, 0.2808], ["Si", 0.0, 0.0, 0.2406], ["Si", 0.25, 0.25, 0.2406], ["Si", 0.0, 0.5, 0.2406], ["Si", 0.25, 0.75, 0.2406], ["Si", 0.5, 0.0, 0.2406], ["Si", 0.75, 0.25, 0.2406], ["Si", 0.5, 0.5, 0.2406], ["Si", 0.75, 0.75, 0.2406], ["Si", 0.125, 0.375, 0.2005], ["Si", 0.375, 0.125, 0.2005], ["Si", 0.125, 0.875, 0.2005], ["Si", 0.375, 0.625, 0.2005], ["Si", 0.625, 0.375, 0.2005], ["Si", 0.875, 0.125, 0.2005], ["Si", 0.625, 0.875, 0.2005], ["Si", 0.875, 0.625, 0.2005], ["Si", 0.0, 0.25, 0.1604], ["Si", 0.25, 0.0, 0.1604], ["Si", 0.0, 0.75, 0.1604], ["Si", 0.25, 0.5, 0.1604], ["Si", 0.5, 0.25, 0.1604], ["Si", 0.75, 0.0, 0.1604], ["Si", 0.5, 0.75, 0.1604], ["Si", 0.75, 0.5, 0.1604], ["Si", 0.125, 0.125, 0.1203], ["Si", 0.375, 0.375, 0.1203], ["Si", 0.125, 0.625, 0.1203], ["Si", 0.375, 0.875, 0.1203], ["Si", 0.625, 0.125, 0.1203], ["Si", 0.875, 0.375, 0.1203], ["Si", 0.625, 0.625, 0.1203], ["Si", 0.875, 0.875, 0.1203], ["Si", 0.0001, 0.0025, 0.0812], ["Si", 0.2501, 0.2509, 0.0794], ["Si", 0.0003, 0.4987, 0.0779], ["Si", 0.2514, 0.7467, 0.0799], ["Si", 0.4988, 0.0032, 0.0795], ["Si", 0.7452, 0.2545, 0.0778], ["Si", 0.4995, 0.496, 0.0789], ["Si", 0.7552, 0.7461, 0.0821], ["Si", 0.1273, 0.373, 0.0373], ["Si", 0.3748, 0.1283, 0.0371], ["Si", 0.1295, 0.8792, 0.0419], ["Si", 0.3692, 0.6155, 0.0391], ["Si", 0.6192, 0.3772, 0.0332], ["Si", 0.8771, 0.1287, 0.0407], ["Si", 0.6313, 0.8732, 0.0448], ["Si", 0.8716, 0.6257, 0.0377], ["Si", 0.0183, 0.229, 0.9984], ["Si", 0.2294, 0.02, 0.9989], ["Si", 0.9843, 0.778, 0.0036], ["Si", 0.2621, 0.4806, 0.9937], ["Si", 0.4684, 0.2692, 0.9924], ["Si", 0.7735, 0.977, 0.0054], ["Si", 0.5124, 0.7399, 0.0081], ["Si", 0.7177, 0.5375, 0.996], ["Nb", 0.6652, 0.1075, 0.7482], ["O", 0.0727, 0.7942, 0.7784], ["O", 0.3241, 0.5221, 0.8059], ["O", 0.5577, 0.1924, 0.6261], ["Nb", 0.262, 0.7269, 0.5101], ["O", 0.2654, 0.9803, 0.9531], ["O", 0.9345, 0.9979, 0.8155], ["O", 0.5535, 0.8264, 0.9062], ["O", 0.6184, 0.0966, 0.8714], ["O", 0.7748, 0.9965, 0.7195], ["O", 0.7117, 0.7519, 0.8383], ["Ca", 0.9822, 0.7633, 0.4575], ["O", 0.5387, 0.0095, 0.6916], ["O", 0.132, 0.4122, 0.7176], ["Nb", 0.6584, 0.1293, 0.9227], ["O", 0.8538, 0.0431, 0.9], ["Ca", 0.1342, 0.1438, 0.6328], ["O", 0.1279, 0.1289, 0.4118], ["Ca", 0.8222, 0.4186, 0.4892], ["O", 0.9354, 0.4682, 0.5622], ["O", 0.0837, 0.8164, 0.5135], ["O", 0.2585, 0.774, 0.5704], ["O", 0.7944, 0.5606, 0.7862], ["Ca", 0.8883, 0.3971, 0.913], ["O", 0.6833, 0.9575, 0.6266], ["Ca", 0.2748, 0.7707, 0.6753], ["O", 0.6071, 0.4891, 0.7028], ["O", 0.1802, 0.5893, 0.5216], ["O", 0.388, 0.9888, 0.8844], ["O", 0.5777, 0.4074, 0.8022], ["Nb", 0.5296, 0.6286, 0.7182], ["O", 0.3662, 0.8873, 0.5164], ["Ca", 0.372, 0.076, 0.7401], ["O", 0.4198, 0.646, 0.5057], ["Nb", 0.0306, 0.9111, 0.5576], ["Nb", 0.9316, 0.3031, 0.5737], ["O", 0.6214, 0.6163, 0.4155], ["O", 0.1057, 0.686, 0.645], ["O", 0.1065, 0.6358, 0.4085], ["Ca", 0.3239, 0.3834, 0.7056], ["O", 0.7889, 0.7733, 0.4427], ["O", 0.8976, 0.9962, 0.5424], ["O", 0.3383, 0.1741, 0.6795], ["Ca", 0.6914, 0.3209, 0.6582], ["O", 0.2034, 0.0186, 0.7768], ["O", 0.0379, 0.1633, 0.6982], ["Nb", 0.4086, 0.3702, 0.8064], ["O", 0.1033, 0.0963, 0.8832], ["O", 0.9699, 0.282, 0.9581], ["O", 0.1128, 0.112, 0.9864], ["Ca", 0.6534, 0.6369, 0.9115], ["O", 0.8514, 0.2477, 0.5285], ["Ca", 0.5496, 0.9216, 0.8426], ["O", 0.7029, 0.0262, 0.9663], ["O", 0.6501, 0.0531, 0.5069], ["Nb", 0.3337, 0.6365, 0.8505], ["O", 0.6323, 0.468, 0.5098], ["Nb", 0.6874, 0.9036, 0.6756], ["Nb", 0.671, 0.595, 0.8194], ["Ca", 0.9987, 0.0032, 0.7418], ["O", 0.3669, 0.2825, 0.7621], ["O", 0.3216, 0.1165, 0.6023], ["O", 0.4836, 0.9569, 0.4432], ["O", 0.0557, 0.7537, 0.9621], ["Nb", 0.4735, 0.4825, 0.4974], ["O", 0.3987, 0.1472, 0.4956], ["Nb", 0.2291, 0.8535, 0.7799], ["O", 0.543, 0.0358, 0.7791], ["O", 0.6096, 0.6458, 0.9846], ["O", 0.1978, 0.559, 0.8725], ["O", 0.1962, 0.5449, 0.9563], ["Ca", 0.0364, 0.9567, 0.9324], ["O", 0.377, 0.9127, 0.6319], ["Ca", 0.9337, 0.7911, 0.8311], ["O", 0.6142, 0.2358, 0.7174], ["Nb", 0.4414, 0.0886, 0.6452], ["O", 0.5507, 0.6444, 0.7725], ["O", 0.7551, 0.201, 0.7823], ["O", 0.0887, 0.8889, 0.69], ["O", 0.9669, 0.7741, 0.5873], ["O", 0.9674, 0.5817, 0.9027], ["O", 0.9691, 0.9735, 0.4437], ["Ca", 0.6951, 0.2881, 0.8451], ["O", 0.8841, 0.8853, 0.9878], ["Ca", 0.0821, 0.6013, 0.5814], ["O", 0.3634, 0.3725, 0.9786], ["O", 0.4553, 0.4534, 0.4406], ["Ca", 0.6975, 0.0927, 0.5733], ["O", 0.9475, 0.5122, 0.4465], ["O", 0.7963, 0.2654, 0.4435], ["O", 0.066, 0.8004, 0.8849], ["Ca", 0.8363, 0.0899, 0.4821], ["O", 0.0526, 0.964, 0.616], ["O", 0.3831, 0.3886, 0.5298], ["Nb", 0.0136, 0.3312, 0.69], ["O", 0.7189, 0.4993, 0.8627], ["O", 0.4932, 0.6003, 0.8624], ["Ca", 0.7312, 0.3945, 0.7506], ["Ca", 0.2711, 0.2212, 0.5425], ["O", 0.1875, 0.0089, 0.5527], ["O", 0.0859, 0.2312, 0.5709], ["Nb", 0.3343, 0.9381, 0.5749], ["Nb", 0.3974, 0.867, 0.923], ["O", 0.5907, 0.7594, 0.6867], ["O", 0.9014, 0.2653, 0.8535], ["O", 0.3726, 0.5929, 0.7014], ["O", 0.2467, 0.7579, 0.4517], ["O", 0.8415, 0.8136, 0.6695], ["Nb", 0.4876, 0.0114, 0.4982], ["O", 0.3309, 0.792, 0.8231], ["O", 0.3079, 0.734, 0.9037], ["O", 0.5064, 0.1941, 0.951], ["O", 0.8493, 0.3722, 0.6988], ["O", 0.6315, 0.1206, 0.4126], ["Nb", 0.0034, 0.822, 0.6474], ["Nb", 0.9501, 0.105, 0.8591], ["O", 0.3841, 0.2826, 0.8509], ["O", 0.4362, 0.826, 0.9778], ["O", 0.0535, 0.3476, 0.6375], ["O", 0.7205, 0.2762, 0.9147], ["O", 0.326, 0.8402, 0.7358], ["Nb", 0.107, 0.6562, 0.9141], ["Ca", 0.2956, 0.1607, 0.8994], ["O", 0.4932, 0.0013, 0.5625], ["O", 0.7628, 0.5095, 0.9522], ["O", 0.8163, 0.2435, 0.6108]]}, "definitions": "The barrier for holes is the channel's valence edge less the insulator's, and that for electrons is the insulator's conduction edge less the channel's. By our own rule, the glass's valence edge passes over one filled level for every 20 anions, which in oxides usually puts it 0.2 to 0.7 eV under the highest, and with nitrogen can put it further. Its conduction edge passes over up to as many empty levels that are spread over fewer than ten atoms.", "run_times": ["r²SCAN and HSE06 on the channel's crystal in our DFT code (8 atoms): 26 s on 16 vCPUs (Intel Xeon).", "melt, quench and vibrations of the glass with PET-MAD, 6 runs (99 atoms): 1,328 to 2,521 s each on 4 vCPUs (AMD EPYC, Intel Xeon).", "r²SCAN relaxation of the glass in our DFT code, 6 runs (99 atoms): 115 to 807 s each on 16 vCPUs (AMD EPYC, Intel Xeon).", "levels of the glass in our DFT code, once with HSE06 and twice with dielectric-dependent PBE0, 6 runs (99 atoms): 326 to 483 s each on 16 vCPUs (AMD EPYC, Intel Xeon).", "melt and quench of the insulator on the channel with PET-MAD, 10 runs (214 atoms): 561 to 1,472 s each on 16 vCPUs (AMD EPYC, Intel Xeon).", "r²SCAN relaxation of the stack in our DFT code, 10 runs (214 atoms): 113 to 290 s each on 16 vCPUs (AMD EPYC, Intel Xeon)."]}